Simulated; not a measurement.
{"series": "Ions by the loss of X from AlPhX2, in the gas", "what_changes": "the ligand X", "about": "These values are gathered from the members' own records, and the series may have further members that aren't given here. A pair of members is compared in the methods that have both. The methods disagree on it if two put it in opposite orders, each by more than any stated margin, and it's otherwise too close to tell if one is within that margin. Signs are counted likewise. A percentage is null where the mean size is within the margin. Agreement between methods doesn't show that they're right.", "quantities": [{"quantity": "the threshold at 0 K of dissociative attachment, with the electron on what is lost, in eV", "methods_and_checks": ["A threshold is the least energy that an electron has to bring for the parts at rest, with no barrier or resonance calculated, and a negative one means that the step gives out energy. Single points in PySCF, in a triple-zeta basis with diffuse functions (quadruple zeta for CCSD(T)), on ωB97X-D3(BJ) structures, with a shared spin–orbit shift and, unless the value is vertical, zero-point energy. A member may never have been made. Each ion has the lowest form that any start reached. Other isomers weren't searched for, and may lie lower. Thresholds of attachment aren't checked against measurements."], "members": [{"member": "e⁻ + AlH2Ph → AlHPh + H⁻ (X = H)", "ωB97M-V": 2.94, "PBE0-D3(BJ)": 2.83, "r²SCAN-D4": 2.78, "B2GP-PLYP-D3(BJ)": 3.04, "CCSD(T)": 2.92}, {"member": "e⁻ + AlMe2Ph → AlMePh + CH3⁻ (X = Me)", "ωB97M-V": 3.64, "PBE0-D3(BJ)": 3.5, "r²SCAN-D4": 3.43, "B2GP-PLYP-D3(BJ)": 3.54, "CCSD(T)": 3.52}, {"member": "e⁻ + AlPhCl2 → AlPhCl + Cl⁻ (X = Cl)", "ωB97M-V": 1.63, "PBE0-D3(BJ)": 1.48, "r²SCAN-D4": 1.48, "B2GP-PLYP-D3(BJ)": 1.57, "CCSD(T)": 1.62}], "agreement": {"margin": 0.05, "all methods": {"on_each_member's_sign": {"agree": 3, "disagree": 0}, "on_each_pair's_order": {"agree": 3, "disagree": 0}}, "PBE0-D3(BJ) against ωB97M-V": {"on_each_member's_sign": {"agree": 3, "disagree": 0}, "on_each_pair's_order": {"agree": 3, "disagree": 0}, "mean_difference": -0.133, "mean_absolute_difference_as_percent_of_the_mean_size": 4.9, "mean_absolute_difference_in_changes_between_members_as_percent_of_their_mean_size": 2.0}, "r²SCAN-D4 against ωB97M-V": {"on_each_member's_sign": {"agree": 3, "disagree": 0}, "on_each_pair's_order": {"agree": 3, "disagree": 0}, "mean_difference": -0.173, "mean_absolute_difference_as_percent_of_the_mean_size": 6.3, "mean_absolute_difference_in_changes_between_members_as_percent_of_their_mean_size": 3.0}, "B2GP-PLYP-D3(BJ) against ωB97M-V": {"on_each_member's_sign": {"agree": 3, "disagree": 0}, "on_each_pair's_order": {"agree": 3, "disagree": 0}, "mean_difference": -0.02, "mean_absolute_difference_as_percent_of_the_mean_size": 3.2, "mean_absolute_difference_in_changes_between_members_as_percent_of_their_mean_size": 10.0}, "CCSD(T) against ωB97M-V": {"on_each_member's_sign": {"agree": 3, "disagree": 0}, "on_each_pair's_order": {"agree": 3, "disagree": 0}, "mean_difference": -0.05, "mean_absolute_difference_as_percent_of_the_mean_size": 1.8, "mean_absolute_difference_in_changes_between_members_as_percent_of_their_mean_size": 5.5}}}, {"quantity": "the threshold at 0 K of dissociative ionisation, in eV", "methods_and_checks": ["A threshold is the least energy that an electron has to bring for the parts at rest, with no barrier or resonance calculated, and a negative one means that the step gives out energy. Single points in PySCF, in a triple-zeta basis with diffuse functions (quadruple zeta for CCSD(T)), on ωB97X-D3(BJ) structures, with a shared spin–orbit shift and, unless the value is vertical, zero-point energy. A member may never have been made. Each ion has the lowest form that any start reached. Other isomers weren't searched for, and may lie lower. The check that follows covers only the members that are marked as within it. On 16 measured thresholds of dissociative ionisation (of halomethanes, three hydrides and three carbonyls), ωB97M-V is off by a mean of 0.25 eV (2.1%), which passes the limit of 3% that was set beforehand, as do its trends."], "members": [{"member": "e⁻ + AlH2Ph → AlHPh⁺ + H + 2 e⁻ (X = H)", "ωB97M-V": 10.03, "PBE0-D3(BJ)": 9.94, "r²SCAN-D4": 10.04, "B2GP-PLYP-D3(BJ)": 9.95, "CCSD(T)": 10.12}, {"member": "e⁻ + AlMe2Ph → AlMePh⁺ + CH3 + 2 e⁻ (X = Me)", "ωB97M-V": 9.62, "PBE0-D3(BJ)": 9.53, "r²SCAN-D4": 9.46, "B2GP-PLYP-D3(BJ)": 9.51, "CCSD(T)": 9.68}, {"member": "e⁻ + AlPhCl2 → AlPhCl⁺ + Cl + 2 e⁻ (X = Cl)", "ωB97M-V": 11.89, "PBE0-D3(BJ)": 11.86, "r²SCAN-D4": 11.95, "B2GP-PLYP-D3(BJ)": 11.83, "CCSD(T)": 11.96}], "agreement": {"margin": 0.05, "all methods": {"on_each_member's_sign": {"agree": 3, "disagree": 0}, "on_each_pair's_order": {"agree": 3, "disagree": 0}}, "PBE0-D3(BJ) against ωB97M-V": {"on_each_member's_sign": {"agree": 3, "disagree": 0}, "on_each_pair's_order": {"agree": 3, "disagree": 0}, "mean_difference": -0.07, "mean_absolute_difference_as_percent_of_the_mean_size": 0.7, "mean_absolute_difference_in_changes_between_members_as_percent_of_their_mean_size": 2.6}, "r²SCAN-D4 against ωB97M-V": {"on_each_member's_sign": {"agree": 3, "disagree": 0}, "on_each_pair's_order": {"agree": 3, "disagree": 0}, "mean_difference": -0.03, "mean_absolute_difference_as_percent_of_the_mean_size": 0.7, "mean_absolute_difference_in_changes_between_members_as_percent_of_their_mean_size": 9.7}, "B2GP-PLYP-D3(BJ) against ωB97M-V": {"on_each_member's_sign": {"agree": 3, "disagree": 0}, "on_each_pair's_order": {"agree": 3, "disagree": 0}, "mean_difference": -0.0833, "mean_absolute_difference_as_percent_of_the_mean_size": 0.8, "mean_absolute_difference_in_changes_between_members_as_percent_of_their_mean_size": 2.2}, "CCSD(T) against ωB97M-V": {"on_each_member's_sign": {"agree": 3, "disagree": 0}, "on_each_pair's_order": {"agree": 3, "disagree": 0}, "mean_difference": 0.0733, "mean_absolute_difference_as_percent_of_the_mean_size": 0.7, "mean_absolute_difference_in_changes_between_members_as_percent_of_their_mean_size": 1.3}}}, {"quantity": "the threshold at 0 K of dissociative attachment, with the electron on what remains, in eV", "methods_and_checks": ["A threshold is the least energy that an electron has to bring for the parts at rest, with no barrier or resonance calculated, and a negative one means that the step gives out energy. Single points in PySCF, in a triple-zeta basis with diffuse functions (quadruple zeta for CCSD(T)), on ωB97X-D3(BJ) structures, with a shared spin–orbit shift and, unless the value is vertical, zero-point energy. A member may never have been made. Each ion has the lowest form that any start reached. Other isomers weren't searched for, and may lie lower. Thresholds of attachment aren't checked against measurements."], "members": [{"member": "e⁻ + AlH2Ph → AlHPh⁻ + H (X = H)", "ωB97M-V": 2.43, "PBE0-D3(BJ)": 2.31, "r²SCAN-D4": 2.41, "B2GP-PLYP-D3(BJ)": 2.44, "CCSD(T)": 2.35}, {"member": "e⁻ + AlMe2Ph → AlMePh⁻ + CH3 (X = Me)", "ωB97M-V": 2.5, "PBE0-D3(BJ)": 2.42, "r²SCAN-D4": 2.34, "B2GP-PLYP-D3(BJ)": 2.45, "CCSD(T)": 2.35}, {"member": "e⁻ + AlPhCl2 → AlPhCl⁻ + Cl (X = Cl)", "ωB97M-V": 3.35, "PBE0-D3(BJ)": 3.34, "r²SCAN-D4": 3.49, "B2GP-PLYP-D3(BJ)": 3.38, "CCSD(T)": 3.29}], "agreement": {"margin": 0.05, "all methods": {"on_each_member's_sign": {"agree": 3, "disagree": 0}, "on_each_pair's_order": {"agree": 2, "disagree": 1}}, "PBE0-D3(BJ) against ωB97M-V": {"on_each_member's_sign": {"agree": 3, "disagree": 0}, "on_each_pair's_order": {"agree": 3, "disagree": 0}, "mean_difference": -0.07, "mean_absolute_difference_as_percent_of_the_mean_size": 2.5, "mean_absolute_difference_in_changes_between_members_as_percent_of_their_mean_size": 12.0}, "r²SCAN-D4 against ωB97M-V": {"on_each_member's_sign": {"agree": 3, "disagree": 0}, "on_each_pair's_order": {"agree": 2, "disagree": 1}, "mean_difference": -0.0133, "mean_absolute_difference_as_percent_of_the_mean_size": 3.9, "mean_absolute_difference_in_changes_between_members_as_percent_of_their_mean_size": 32.6}, "B2GP-PLYP-D3(BJ) against ωB97M-V": {"on_each_member's_sign": {"agree": 3, "disagree": 0}, "on_each_pair's_order": {"agree": 2, "disagree": 0, "too_close_to_tell": 1}, "mean_difference": -0.00333, "mean_absolute_difference_as_percent_of_the_mean_size": 1.1, "mean_absolute_difference_in_changes_between_members_as_percent_of_their_mean_size": 8.7}, "CCSD(T) against ωB97M-V": {"on_each_member's_sign": {"agree": 3, "disagree": 0}, "on_each_pair's_order": {"agree": 2, "disagree": 0, "too_close_to_tell": 1}, "mean_difference": -0.0967, "mean_absolute_difference_as_percent_of_the_mean_size": 3.5, "mean_absolute_difference_in_changes_between_members_as_percent_of_their_mean_size": 9.8}}}]}